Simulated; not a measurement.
{"formula": "Cs2Cu2NpSe4", "space_group": "C2/m", "property": "band gap", "method": {"name": "HSE06, without phonons or spin–orbit coupling", "program": "dft", "known_error": "We have no test on such magnets, and in our tests on four magnetic dioxides of actinides HSE06 missed the measured gap by 0.3 eV on average."}, "notes": ["Whether the gap is direct is judged in the zone of the magnetic cell, which is twice as large as the crystal's primitive cell and folds its bands.", "HSE06 with spin–orbit coupling isn't set up here for magnets.", "Spin–orbit coupling, which is left out, splits a partly filled f shell, and may change this gap markedly.", "The remaining notes are on the crystal's structure and ground state.", "A partly filled 5f shell has several states in r²SCAN, and a calculation can end in one that is up to 0.1 eV per atom above the lowest, with another gap and another ranking of the magnetic orders.", "The ground state's moments on neptunium are the spins alone, without the orbital moments that spin–orbit coupling brings. The real moments on neptunium, and their order, may be quite different, or they may vanish.", "r²SCAN puts the filled 5f levels of neptunium too high and the empty ones too low, so the real gap may be much wider than r²SCAN's.", "r²SCAN+rVV10 can choose the wrong magnetic order, or give one to a crystal that really has none."], "caution": "The crystal's structure or ground state is in some doubt; see the notes after the results.", "values": {"band_gap_eV": 1.24, "gap_type": "indirect", "least_direct_gap_eV": 1.49, "band_gap_with_spin_orbit_eV": null}, "structure": {"cell": {"a": 14.986, "b": 4.138, "c": 8.353, "beta": 108.1}, "sites": [["Cs", "4i", 0.1394, 0, 0.5603], ["Cu", "4i", 0.321, 0, 0.0159], ["Np", "2a", 0, 0, 0], ["Se", "4i", 0.1957, 0, 0.1555], ["Se", "4i", 0.4777, 0, 0.2218]], "relaxed_in": "r²SCAN+rVV10", "starting_structure": "a calculated one from the Alexandria database"}, "ground_state": {"method": "r²SCAN+rVV10", "program": "dft", "energy_above_hull_meV_per_atom": 0, "band_gap_eV": 0.48, "magnetic_order": "antiferromagnetic", "kind_of_order_is_decided_in_this_method": false}, "notes_on_the_results": {"notes": ["The remaining notes are on the crystal's structure and ground state.", "The magnetic order is undecided, since the lowest states are too close to rank with confidence.", "The gap depends on the order: in r²SCAN+rVV10 and on the same k-points, another state, with a net moment of 3.0 μB per formula unit, has a gap that is 0.08 eV narrower."]}, "run_times": {"this_property": ["HSE06 single point with band energies (18 atoms, 18 k-points, bands at 7 k-points, spin-polarised): 40 min on 16 vCPUs (Intel Xeon).", "PBEsol+U single point, with its SCF unconverged (18 atoms, 6 k-points, spin-polarised): 96 s on 4 vCPUs (Intel Xeon).", "PBEsol+U single point, 2 runs (18 atoms, 6 k-points, spin-polarised): 26 s to 6.2 min each on 4 vCPUs (Intel Xeon).", "PBEsol+U search for the lowest filling of the orbitals (18 atoms, 6 k-points, spin-polarised, light settings): 6.6 min on 4 vCPUs (Intel Xeon).", "HSE06 single point with band energies, with its SCF unconverged, 2 runs (18 atoms, 18 k-points, bands at 7 k-points, spin-polarised): 4.8 to 7.4 min each on 16 vCPUs (Intel Xeon).", "Together these used 15 vCPU-hours."]}}